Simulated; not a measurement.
{"formula": "YSc2Ru", "space_group": "Cmcm", "property": "Bader charges", "method": {"name": "r²SCAN, with Bader's analysis of the density", "program": "our DFT code", "known_error": "In our tests on over 100 crystals, our DFT code's and VASP's mean charges of an element differed by 0.01 e in the median, and by about 0.3 e at most, in perchlorates, where our DFT code's match a calculation with all the electrons."}, "notes": ["A Bader charge is not an oxidation state: in a salt it's usually smaller, and in an alloy it also counts how the atoms share the space.", "Our own script averages the atoms' charges, and gives any maximum of the density on a bond between two like atoms of a non-metal or metalloid to those atoms.", "Electrons between the atoms, as in an electride, count as an atom's unless the density has a maximum there."], "caution": "The crystal's structure or ground state is in some doubt; see the notes after the results.", "structure": {"cell": {"a": 3.818, "b": 11.448, "c": 8.463}, "sites": [["Y", "4c", 0, 0.0677, 0.25], ["Sc", "8f", 0, 0.3512, 0.0664], ["Ru", "4c", 0, 0.753, 0.25]], "relaxed_in": "r²SCAN", "starting_structure": "a calculated one from the Alexandria database"}, "values": {"mean_charges_e": {"Y": 1.18, "Sc": 0.96, "Ru": -3.11}, "mean_basin_volumes_Å3": {"Y": 20.7, "Sc": 17.3, "Ru": 37.2}}, "ground_state": {"method": "r²SCAN", "program": "our DFT code", "energy_above_hull_meV_per_atom": 58, "magnetic_order": "ferromagnetic", "kind_of_order_is_decided_in_this_method": false}, "notes_on_the_results": {"notes": ["The remaining notes are on the crystal's structure and ground state.", "The magnetic order is undecided, since a rougher run with opposed spins, which are slight within the atomic spheres, ended near or below parallel spins and wasn't followed up. DFT often gives a metal weak moments that the real one lacks, so this one's may not be real."]}, "run_times": {"this_property": ["Our DFT code, r²SCAN single point with Bader charges (8 atoms, 432 k-points, spin-polarised): 32 s on 16 vCPUs (AMD EPYC)."]}}